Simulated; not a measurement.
{"formula": "TiAlSi", "space_group": "Cmcm", "property": "relaxed structure and formation energy", "method": {"name": "r²SCAN", "program": "dft", "known_error": "On alloys and other crystals with few anions or none in our tests, it missed measured formation enthalpies by 0.05 eV per atom and volumes by 1.5% on average. Its competing phases and elements may have used any of our builds. Put on one zero, their energies agreed within 0.13 meV per atom in nine of ten, but about one magnetic run in fifty ended in another state."}, "notes": ["A learned potential took the relaxation's first steps, and DFT finished it. No distortion of lower symmetry was looked for, except any that an order of spins or orbitals brings, so the crystal may be unstable against one.", "The hull is built from a list of measured and predicted phases of these elements, in the same method. Most of those were relaxed by a learned potential and then loosely by DFT, which in a few left the potential's cell as it was.", "In our tests the cohesive energies of 22 transition metals missed by 0.4 eV per atom on average, and a compound carries its elements' errors in proportion.", "The states at the Fermi level are averaged over about 0.1 eV.", "The formation energy is relative to ω-Ti (lower in r²SCAN than its usual form), fcc Al and diamond Si.", "Our list of phases has no other structure of this formula, so none was compared."], "values": {"formation_energy_eV_per_atom": -0.504, "energy_above_hull_meV_per_atom": 55, "cohesive_energy_eV_per_atom": 4.82, "band_gap_eV": 0.0, "states_at_fermi_level_per_eV_per_atom": 0.37, "unenhanced_sommerfeld_coefficient_mJ_per_K2_per_mol_of_atoms": 0.86, "density_g_per_cm3": 3.83, "volume_Å3_per_atom": 14.87, "magnetic_order": "none", "dimensions_of_bonding": 3, "is_polar": false, "nearest_neighbours_Å": {"Si–Si": 2.57, "Al–Al": 2.61, "Ti–Si": 2.62}, "neighbours": {"Ti": "6 Si (4 at 2.62 and 2 at 2.77 Å), 4 Al (2 at 2.81 and 2 at 2.83 Å) and 2 Ti at 2.93 Å [cuboctahedron]", "Al": "4 Al at 2.61 Å, 4 Ti (2 at 2.81 and 2 at 2.83 Å) and 4 Si (2 at 3.00 and 2 at 3.03 Å) [distorted cuboctahedron]", "Si": "2 Si at 2.57 Å, 6 Ti (4 at 2.62 and 2 at 2.77 Å) and 4 Al (2 at 3.00 and 2 at 3.03 Å) [cuboctahedron]"}, "lowest_mixture_of_other_formulas": [{"formula": "Ti2Al5Si", "space_group": "P-4m2", "share_of_atoms": 0.5, "formation_energy_eV_per_atom": -0.441, "structure_is_from": "our own calculations"}, {"formula": "TiSi", "space_group": "Pnma", "share_of_atoms": 0.25, "formation_energy_eV_per_atom": -0.796, "structure_is_from": "the Materials Project"}, {"formula": "Ti4AlSi7", "space_group": "I-4m2", "share_of_atoms": 0.25, "formation_energy_eV_per_atom": -0.558, "structure_is_by_analogy": true}], "energy_above_that_mixture_meV_per_atom": 55}, "structure": {"cell": {"a": 3.724, "b": 13.15, "c": 3.644}, "sites": [["Ti", "4c", 0, 0.0874, 0.25], ["Al", "4c", 0, 0.7499, 0.25], ["Si", "4c", 0, 0.4312, 0.25]], "relaxed_in": "r²SCAN", "before_relaxation": {"source": "a calculated one from the Alexandria database", "space_group": "Cmcm", "cell": {"a": 3.73, "b": 13.261, "c": 3.659}, "sites": [["Ti", "4c", 0, 0.088, 0.25], ["Al", "4c", 0, 0.7502, 0.25], ["Si", "4c", 0, 0.4314, 0.25]]}}, "notes_on_the_results": {"notes": ["The relaxed crystal is itself among the listed phases, one from Alexandria.", "No lower state came from starting with parallel or opposed spins."]}, "run_times": {"relaxation_and_ground_state": ["The learned potential PET-MAD, first guess at the structure, which DFT may not use (6 atoms): 13 s on 4 vCPUs (Intel Xeon).", "r²SCAN single point, 8 runs: from 4 s (6 atoms, 100 k-points, spin-polarised) to 15 s (6 atoms, 384 k-points, spin-polarised, light settings) on 4 vCPUs (Intel Xeon), summing to 72 s.", "r²SCAN single point, 3 runs (12 atoms, 192 k-points, spin-polarised, light settings): 5 to 6 s each on 16 vCPUs, summing to 16 s.", "r²SCAN relaxation (6 atoms, 400 k-points, 6 steps): 23 s on 4 vCPUs (AMD EPYC 7R43).", "r²SCAN single point with band energies (6 atoms, 512 k-points, bands at 400 k-points): 16 s on 4 vCPUs (Intel Xeon 6975P-C).", "Together these used 13 vCPU-minutes."]}}